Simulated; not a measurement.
{"material": "amorphous Ge₁O₁.₄₅N₀.₃₆ on GaN", "family": "amorphous insulators on GaN and silicon carbide", "design": {"channel": "GaN", "host": "Ge", "guest": null, "share": 0.5, "nitrogen": 0.2}, "what": "one periodic stack of amorphous Ge₁O₁.₄₅N₀.₃₆ and GaN(0001), with two interfaces", "formula": "Ga120Ge44H18N138O70", "method": "Quenched from the melt with the learned potential PET-MAD, and partly relaxed in r²SCAN with the channel's inner planes held. The barriers use this stack's line-up, HSE06 edges for the channel, and dielectric-dependent PBE0 edges for the vibrating glass. The channel is two mirrored halves, whose backs are capped with hydrogen and face each other across a gap.", "check_against_measurements": {"summary": "Barriers for holes were compared with 18 photoemission values from three groups, mostly of simple oxides on GaN. A change of insulator within one group's values was 0.63 eV off, against 1.03 eV for predicting no change, but among the metal oxides alone it was hardly better than predicting no change. Barriers for electrons failed the same check (1.6 eV off, no better than no change), and oxynitrides, the interface's own dipole and the other properties are unchecked.", "properties": {"barrier for holes": {"bar": "missed, with an error in a change of 0.63 eV, where 0.5 was allowed and predicting no change gives 1.03", "least_change_taken_as_resolved": "0.65 eV"}}, "failed": {"barrier for electrons": "an error in a change of 1.63 eV, against a bar of 0.50 and 1.60 for predicting no change"}}, "known_limit": "Against 12 measured cases on GaN and SiC, ten of this method's conduction edges were within about 0.8 eV, as often high as low. MgO's was about 3 eV too low, and that of an oxide of Al and Ti 1.5 eV too high. So a change in the barrier for electrons between insulators was no better than predicting none.", "caveats": ["By our own rule, a cell is partly crystallised if its cations' strongest Bragg peak is over half a perfect crystal's. Glassy ones have 0.15 to 0.4 of it, and some lie between.", "The hybrid's gaps of these glasses can miss those of real films by about 2 eV either way. Silica's is 9.9 eV against a measured 8.9 (Afanas'ev and Stesmans, 2000), and MgO's barriers on GaN are 2.3 eV for holes and 0.1 for electrons, against a measured 1.2 and 2.8 (Supardan and colleagues, 2019)."], "quench_ps": 14.1, "partly_crystallised": false, "strongest_bragg_peak_of_the_cations": 0.157, "barriers_ev": {"electrons": 0.823, "holes": 0.95}, "r2scan_gap_at_one_k_point_ev": 1.263, "largest_force_left_ev_angstrom": 0.06, "structure_from_learned_potential": {"lattice_angstrom": [[9.567, 5.524, 0.0], [-9.567, 5.524, 0.0], [0.0, 0.0, 48.761]], "sites_fractional": [["Ga", 0.0047, 0.506, 0.5724], ["Ga", 0.1717, 0.83, 0.5766], ["Ga", 0.9992, 0.0, 0.5737], ["Ga", 0.1659, 0.3371, 0.5748], ["Ga", 0.3394, 0.6676, 0.5739], ["Ga", 0.33, 0.1679, 0.5758], ["Ga", 0.5042, 0.4992, 0.5762], ["Ga", 0.6698, 0.836, 0.5761], ["Ga", 0.5082, 0.0022, 0.5786], ["Ga", 0.6742, 0.3372, 0.5751], ["Ga", 0.84, 0.6731, 0.5769], ["Ga", 0.8382, 0.1714, 0.5732], ["N", 0.1733, 0.6695, 0.5602], ["N", 0.3389, 0.0035, 0.5652], ["N", 0.1663, 0.1674, 0.562], ["N", 0.3377, 0.4976, 0.5622], ["N", 0.505, 0.8371, 0.5623], ["N", 0.5012, 0.3298, 0.5631], ["N", 0.6699, 0.6689, 0.5634], ["N", 0.8362, 0.0031, 0.5615], ["N", 0.6688, 0.1676, 0.5619], ["N", 0.836, 0.5077, 0.5615], ["N", 0.0076, 0.8377, 0.5625], ["N", 0.0015, 0.3358, 0.5604], ["Ga", 0.1676, 0.6673, 0.5214], ["Ga", 0.3346, 0.0003, 0.5235], ["Ga", 0.1667, 0.1667, 0.522], ["Ga", 0.3341, 0.4996, 0.5223], ["Ga", 0.501, 0.8345, 0.5226], ["Ga", 0.5002, 0.3327, 0.5227], ["Ga", 0.6673, 0.6671, 0.523], ["Ga", 0.8333, 0.0002, 0.5218], ["Ga", 0.6661, 0.1663, 0.5223], ["Ga", 0.8334, 0.5014, 0.522], ["Ga", 0.0011, 0.8332, 0.5225], ["Ga", 0.0001, 0.3334, 0.5213], ["N", 0.0, 0.5, 0.509], ["N", 0.1667, 0.8333, 0.509], ["N", 0.0, 0.0, 0.509], ["N", 0.1667, 0.3333, 0.509], ["N", 0.3333, 0.6667, 0.509], ["N", 0.3333, 0.1667, 0.509], ["N", 0.5, 0.5, 0.509], ["N", 0.6667, 0.8333, 0.509], ["N", 0.5, 0.0, 0.509], ["N", 0.6667, 0.3333, 0.509], ["N", 0.8333, 0.6667, 0.509], ["N", 0.8333, 0.1667, 0.509], ["Ga", 0.0, 0.5, 0.4689], ["Ga", 0.1667, 0.8333, 0.4689], ["Ga", 0.0, 0.0, 0.4689], ["Ga", 0.1667, 0.3333, 0.4689], ["Ga", 0.3333, 0.6667, 0.4689], ["Ga", 0.3333, 0.1667, 0.4689], ["Ga", 0.5, 0.5, 0.4689], ["Ga", 0.6667, 0.8333, 0.4689], ["Ga", 0.5, 0.0, 0.4689], ["Ga", 0.6667, 0.3333, 0.4689], ["Ga", 0.8333, 0.6667, 0.4689], ["Ga", 0.8333, 0.1667, 0.4689], ["N", 0.1667, 0.6667, 0.4558], ["N", 0.3333, 1.0, 0.4558], ["N", 0.1667, 0.1667, 0.4558], ["N", 0.3333, 0.5, 0.4558], ["N", 0.5, 0.8333, 0.4558], ["N", 0.5, 0.3333, 0.4558], ["N", 0.6667, 0.6667, 0.4558], ["N", 0.8333, 1.0, 0.4558], ["N", 0.6667, 0.1667, 0.4558], ["N", 0.8333, 0.5, 0.4558], ["N", 0.0, 0.8333, 0.4558], ["N", 1.0, 0.3333, 0.4558], ["Ga", 0.1667, 0.6667, 0.4156], ["Ga", 0.3333, 1.0, 0.4156], ["Ga", 0.1667, 0.1667, 0.4156], ["Ga", 0.3333, 0.5, 0.4156], ["Ga", 0.5, 0.8333, 0.4156], ["Ga", 0.5, 0.3333, 0.4156], ["Ga", 0.6667, 0.6667, 0.4156], ["Ga", 0.8333, 1.0, 0.4156], ["Ga", 0.6667, 0.1667, 0.4156], ["Ga", 0.8333, 0.5, 0.4156], ["Ga", 0.0, 0.8333, 0.4156], ["Ga", 1.0, 0.3333, 0.4156], ["N", 0.0, 0.5, 0.4025], ["N", 0.1667, 0.8333, 0.4025], ["N", 0.0, 0.0, 0.4025], ["N", 0.1667, 0.3333, 0.4025], ["N", 0.3333, 0.6667, 0.4025], ["N", 0.3333, 0.1667, 0.4025], ["N", 0.5, 0.5, 0.4025], ["N", 0.6667, 0.8333, 0.4025], ["N", 0.5, 0.0, 0.4025], ["N", 0.6667, 0.3333, 0.4025], ["N", 0.8333, 0.6667, 0.4025], ["N", 0.8333, 0.1667, 0.4025], ["Ga", 0.0, 0.5, 0.3624], ["Ga", 0.1667, 0.8333, 0.3624], ["Ga", 0.0, 0.0, 0.3624], ["Ga", 0.1667, 0.3333, 0.3624], ["Ga", 0.3333, 0.6667, 0.3624], ["Ga", 0.3333, 0.1667, 0.3624], ["Ga", 0.5, 0.5, 0.3624], ["Ga", 0.6667, 0.8333, 0.3624], ["Ga", 0.5, 0.0, 0.3624], ["Ga", 0.6667, 0.3333, 0.3624], ["Ga", 0.8333, 0.6667, 0.3624], ["Ga", 0.8333, 0.1667, 0.3624], ["N", 0.1667, 0.6667, 0.3492], ["N", 0.3333, 1.0, 0.3492], ["N", 0.1667, 0.1667, 0.3492], ["N", 0.3333, 0.5, 0.3492], ["N", 0.5, 0.8333, 0.3492], ["N", 0.5, 0.3333, 0.3492], ["N", 0.6667, 0.6667, 0.3492], ["N", 0.8333, 1.0, 0.3492], ["N", 0.6667, 0.1667, 0.3492], ["N", 0.8333, 0.5, 0.3492], ["N", 0.0, 0.8333, 0.3492], ["N", 1.0, 0.3333, 0.3492], ["H", 0.3333, 1.0, 0.3283], ["H", 0.1667, 0.1667, 0.3283], ["H", 0.3333, 0.5, 0.3283], ["H", 0.5, 0.8333, 0.3283], ["H", 0.6667, 0.6667, 0.3283], ["H", 0.6667, 0.1667, 0.3283], ["H", 0.8333, 0.5, 0.3283], ["H", 0.0, 0.8333, 0.3283], ["H", 1.0, 0.3333, 0.3283], ["Ga", 0.9988, 0.5031, 0.0042], ["Ga", 0.1657, 0.8516, 0.9959], ["Ga", 0.0003, 0.0067, 0.0021], ["Ga", 0.166, 0.3377, 0.9993], ["Ga", 0.3448, 0.6758, 0.0023], ["Ga", 0.3262, 0.1573, 0.0008], ["Ga", 0.5129, 0.5042, 0.9956], ["Ga", 0.6607, 0.8286, 0.0002], ["Ga", 0.4974, 0.9938, 0.0038], ["Ga", 0.6455, 0.3164, 0.9975], ["Ga", 0.8445, 0.6728, 0.9984], ["Ga", 0.8273, 0.1675, 0.0022], ["N", 0.17, 0.6749, 0.009], ["N", 0.3327, 0.9976, 0.0158], ["N", 0.1674, 0.1739, 0.0138], ["N", 0.34, 0.5039, 0.01], ["N", 0.5024, 0.8325, 0.0166], ["N", 0.4911, 0.3317, 0.0126], ["N", 0.6754, 0.6682, 0.0121], ["N", 0.8281, 0.9979, 0.0129], ["N", 0.6629, 0.1653, 0.0144], ["N", 0.8243, 0.4922, 0.0106], ["N", 0.0036, 0.8432, 0.0142], ["N", 0.9995, 0.337, 0.0142], ["Ga", 0.1683, 0.6701, 0.0529], ["Ga", 0.3326, 0.9997, 0.0542], ["Ga", 0.1677, 0.1677, 0.0535], ["Ga", 0.3354, 0.4996, 0.0522], ["Ga", 0.5011, 0.8339, 0.0552], ["Ga", 0.4986, 0.3332, 0.0524], ["Ga", 0.6678, 0.6665, 0.0524], ["Ga", 0.8322, 0.9987, 0.0533], ["Ga", 0.6661, 0.1672, 0.0538], ["Ga", 0.8297, 0.4983, 0.0526], ["Ga", 0.0011, 0.8346, 0.0534], ["Ga", 0.0003, 0.3329, 0.054], ["N", 0.0, 0.5, 0.0664], ["N", 0.1667, 0.8333, 0.0664], ["N", 0.0, 0.0, 0.0664], ["N", 0.1667, 0.3333, 0.0664], ["N", 0.3333, 0.6667, 0.0664], ["N", 0.3333, 0.1667, 0.0664], ["N", 0.5, 0.5, 0.0664], ["N", 0.6667, 0.8333, 0.0664], ["N", 0.5, 0.0, 0.0664], ["N", 0.6667, 0.3333, 0.0664], ["N", 0.8333, 0.6667, 0.0664], ["N", 0.8333, 0.1667, 0.0664], ["Ga", 0.0, 0.5, 0.1065], ["Ga", 0.1667, 0.8333, 0.1065], ["Ga", 0.0, 0.0, 0.1065], ["Ga", 0.1667, 0.3333, 0.1065], ["Ga", 0.3333, 0.6667, 0.1065], ["Ga", 0.3333, 0.1667, 0.1065], ["Ga", 0.5, 0.5, 0.1065], ["Ga", 0.6667, 0.8333, 0.1065], ["Ga", 0.5, 0.0, 0.1065], ["Ga", 0.6667, 0.3333, 0.1065], ["Ga", 0.8333, 0.6667, 0.1065], ["Ga", 0.8333, 0.1667, 0.1065], ["N", 0.1667, 0.6667, 0.1197], ["N", 0.3333, 1.0, 0.1197], ["N", 0.1667, 0.1667, 0.1197], ["N", 0.3333, 0.5, 0.1197], ["N", 0.5, 0.8333, 0.1197], ["N", 0.5, 0.3333, 0.1197], ["N", 0.6667, 0.6667, 0.1197], ["N", 0.8333, 1.0, 0.1197], ["N", 0.6667, 0.1667, 0.1197], ["N", 0.8333, 0.5, 0.1197], ["N", 0.0, 0.8333, 0.1197], ["N", 1.0, 0.3333, 0.1197], ["Ga", 0.1667, 0.6667, 0.1598], ["Ga", 0.3333, 1.0, 0.1598], ["Ga", 0.1667, 0.1667, 0.1598], ["Ga", 0.3333, 0.5, 0.1598], ["Ga", 0.5, 0.8333, 0.1598], ["Ga", 0.5, 0.3333, 0.1598], ["Ga", 0.6667, 0.6667, 0.1598], ["Ga", 0.8333, 1.0, 0.1598], ["Ga", 0.6667, 0.1667, 0.1598], ["Ga", 0.8333, 0.5, 0.1598], ["Ga", 0.0, 0.8333, 0.1598], ["Ga", 1.0, 0.3333, 0.1598], ["N", 0.0, 0.5, 0.1729], ["N", 0.1667, 0.8333, 0.1729], ["N", 0.0, 0.0, 0.1729], ["N", 0.1667, 0.3333, 0.1729], ["N", 0.3333, 0.6667, 0.1729], ["N", 0.3333, 0.1667, 0.1729], ["N", 0.5, 0.5, 0.1729], ["N", 0.6667, 0.8333, 0.1729], ["N", 0.5, 0.0, 0.1729], ["N", 0.6667, 0.3333, 0.1729], ["N", 0.8333, 0.6667, 0.1729], ["N", 0.8333, 0.1667, 0.1729], ["Ga", 0.0, 0.5, 0.2131], ["Ga", 0.1667, 0.8333, 0.2131], ["Ga", 0.0, 0.0, 0.2131], ["Ga", 0.1667, 0.3333, 0.2131], ["Ga", 0.3333, 0.6667, 0.2131], ["Ga", 0.3333, 0.1667, 0.2131], ["Ga", 0.5, 0.5, 0.2131], ["Ga", 0.6667, 0.8333, 0.2131], ["Ga", 0.5, 0.0, 0.2131], ["Ga", 0.6667, 0.3333, 0.2131], ["Ga", 0.8333, 0.6667, 0.2131], ["Ga", 0.8333, 0.1667, 0.2131], ["N", 0.1667, 0.6667, 0.2262], ["N", 0.3333, 1.0, 0.2262], ["N", 0.1667, 0.1667, 0.2262], ["N", 0.3333, 0.5, 0.2262], ["N", 0.5, 0.8333, 0.2262], ["N", 0.5, 0.3333, 0.2262], ["N", 0.6667, 0.6667, 0.2262], ["N", 0.8333, 1.0, 0.2262], ["N", 0.6667, 0.1667, 0.2262], ["N", 0.8333, 0.5, 0.2262], ["N", 0.0, 0.8333, 0.2262], ["N", 1.0, 0.3333, 0.2262], ["H", 0.3333, 1.0, 0.2471], ["H", 0.1667, 0.1667, 0.2471], ["H", 0.3333, 0.5, 0.2471], ["H", 0.5, 0.8333, 0.2471], ["H", 0.6667, 0.6667, 0.2471], ["H", 0.6667, 0.1667, 0.2471], ["H", 0.8333, 0.5, 0.2471], ["H", 0.0, 0.8333, 0.2471], ["H", 1.0, 0.3333, 0.2471], ["O", 0.1161, 0.6697, 0.8174], ["N", 0.3258, 0.7287, 0.9025], ["O", 0.9482, 0.7521, 0.8531], ["N", 0.5245, 0.6249, 0.9156], ["N", 0.7533, 0.029, 0.6633], ["O", 0.3721, 0.3911, 0.6612], ["O", 0.5308, 0.3672, 0.9053], ["Ge", 0.9464, 0.848, 0.6361], ["Ge", 0.3625, 0.0179, 0.8507], ["N", 0.7689, 0.3518, 0.74], ["Ge", 0.4325, 0.0643, 0.9525], ["O", 0.1246, 0.3363, 0.9626], ["Ge", 0.9762, 0.1842, 0.9509], ["O", 0.7954, 0.7745, 0.8086], ["O", 0.813, 0.6382, 0.7187], ["N", 0.0167, 0.5024, 0.6105], ["Ge", 0.628, 0.6444, 0.7659], ["O", 0.9215, 0.02, 0.7117], ["O", 0.7398, 0.5742, 0.7693], ["Ge", 0.797, 0.6657, 0.8345], ["Ge", 0.7286, 0.2095, 0.7641], ["Ge", 0.2538, 0.2695, 0.6849], ["Ge", 0.9102, 0.7403, 0.6914], ["Ge", 0.4497, 0.9809, 0.7913], ["O", 0.9939, 0.0087, 0.6142], ["O", 0.8848, 0.2392, 0.7037], ["O", 0.2145, 0.8702, 0.8637], ["Ge", 0.6129, 0.964, 0.6892], ["O", 0.3634, 0.1615, 0.8657], ["O", 0.4904, 0.543, 0.7427], ["O", 0.7141, 0.3512, 0.6117], ["O", 0.322, 0.916, 0.6753], ["N", 0.3192, 0.1492, 0.6922], ["O", 0.869, 0.7126, 0.6137], ["Ge", 0.9477, 0.9208, 0.7943], ["Ge", 0.1357, 0.2655, 0.899], ["Ge", 0.9461, 0.7021, 0.9318], ["Ge", 0.8051, 0.973, 0.7418], ["Ge", 0.309, 0.4333, 0.7448], ["O", 0.5408, 0.3181, 0.7946], ["O", 0.0992, 0.2134, 0.8643], ["O", 0.8248, 0.1643, 0.9648], ["O", 0.5432, 0.0965, 0.7649], ["N", 0.0313, 0.635, 0.7577], ["N", 0.9681, 0.1419, 0.9151], ["Ge", 0.1209, 0.1742, 0.6293], ["Ge", 0.9134, 0.1188, 0.6842], ["N", 0.0331, 0.8917, 0.9193], ["Ge", 0.0089, 0.5329, 0.6735], ["N", 0.4114, 0.0507, 0.9158], ["N", 0.2427, 0.1974, 0.917], ["O", 0.9398, 0.6415, 0.6666], ["O", 0.2024, 0.5023, 0.7539], ["Ge", 0.906, 0.9483, 0.9087], ["Ge", 0.6882, 0.3464, 0.8143], ["Ge", 0.4428, 0.3413, 0.6339], ["O", 0.634, 0.231, 0.8418], ["O", 0.9475, 0.9711, 0.7611], ["N", 0.2569, 0.0299, 0.9672], ["O", 0.0752, 0.8609, 0.7051], ["O", 0.7818, 0.8683, 0.9348], ["N", 0.7877, 0.6096, 0.9146], ["O", 0.815, 0.1261, 0.8494], ["O", 0.2907, 0.1985, 0.6157], ["Ge", 0.7447, 0.2771, 0.7052], ["O", 0.3996, 0.6164, 0.8576], ["Ge", 0.4165, 0.3679, 0.7969], ["O", 0.5472, 0.0091, 0.6157], ["O", 0.5575, 0.2272, 0.9651], ["O", 0.5842, 0.9773, 0.8108], ["Ge", 0.1396, 0.5956, 0.7349], ["O", 0.8364, 0.183, 0.6131], ["Ge", 0.503, 0.2033, 0.6812], ["O", 0.0222, 0.0547, 0.9641], ["Ge", 0.4822, 0.5537, 0.8374], ["Ge", 0.1266, 0.754, 0.7861], ["Ge", 0.6968, 0.011, 0.6278], ["O", 0.3657, 0.0371, 0.8151], ["O", 0.7994, 0.5168, 0.8238], ["O", 0.5539, 0.7541, 0.9686], ["O", 0.0561, 0.6229, 0.929], ["O", 0.7896, 0.2985, 0.7953], ["O", 0.7065, 0.8737, 0.6127], ["Ge", 0.6128, 0.5211, 0.9258], ["Ge", 0.1497, 0.0421, 0.94], ["O", 0.3303, 0.6524, 0.6108], ["Ge", 0.1806, 0.6457, 0.6233], ["O", 0.5048, 0.2339, 0.6458], ["O", 0.5156, 0.566, 0.7982], ["O", 0.6823, 0.8164, 0.7631], ["O", 0.1189, 0.9526, 0.6495], ["Ge", 0.9429, 0.0769, 0.8512], ["O", 0.9918, 0.0524, 0.8188], ["N", 0.1987, 0.4545, 0.9022], ["O", 0.1264, 0.3103, 0.6115], ["O", 0.6528, 0.9202, 0.7205], ["O", 0.0076, 0.5153, 0.7093], ["O", 0.8647, 0.9304, 0.8736], ["O", 0.3064, 0.8314, 0.7769], ["O", 0.2851, 0.7197, 0.7169], ["O", 0.0805, 0.8775, 0.7954], ["Ge", 0.8426, 0.5428, 0.7452], ["O", 0.9687, 0.7166, 0.9687], ["O", 0.6545, 0.3644, 0.6914], ["O", 0.8168, 0.1188, 0.7599], ["N", 0.0856, 0.1872, 0.6661], ["O", 0.4851, 0.8057, 0.6743], ["O", 0.6419, 0.6083, 0.8527], ["O", 0.0511, 0.5748, 0.8712], ["Ge", 0.6439, 0.0744, 0.8419], ["O", 0.4519, 0.9339, 0.9681], ["Ge", 0.1398, 0.5916, 0.902], ["Ge", 0.3134, 0.7554, 0.6816], ["Ge", 0.3792, 0.5982, 0.8948], ["Ge", 0.3942, 0.1977, 0.9008], ["O", 0.5911, 0.9281, 0.9167], ["Ge", 0.6, 0.7924, 0.9338], ["Ge", 0.0834, 0.7139, 0.8498], ["O", 0.8498, 0.8181, 0.6672], ["O", 0.2375, 0.3523, 0.7138], ["O", 0.2916, 0.314, 0.7715], ["O", 0.8852, 0.3687, 0.66], ["O", 0.5861, 0.4978, 0.9622], ["N", 0.5831, 0.1098, 0.6967], ["O", 0.1803, 0.799, 0.6131], ["Ge", 0.2012, 0.9691, 0.6813], ["Ge", 0.8635, 0.3584, 0.6239], ["N", 0.1844, 0.6157, 0.6605], ["Ge", 0.4467, 0.9175, 0.8993], ["O", 0.3687, 0.3744, 0.8309], ["N", 0.4945, 0.9783, 0.8642], ["O", 0.5287, 0.4819, 0.6129]]}, "structure_after_r2scan": {"lattice_angstrom": [[9.567, 5.524, 0.0], [-9.567, 5.524, 0.0], [0.0, 0.0, 48.761]], "sites_fractional": [["Ga", 0.0016, 0.5034, 0.5725], ["Ga", 0.1697, 0.8275, 0.5768], ["Ga", 0.9966, 0.9973, 0.5738], ["Ga", 0.1633, 0.3345, 0.5749], ["Ga", 0.3362, 0.6646, 0.5743], ["Ga", 0.3267, 0.1653, 0.5758], ["Ga", 0.5018, 0.4959, 0.5766], ["Ga", 0.6671, 0.8329, 0.576], ["Ga", 0.5055, 0.9995, 0.5783], ["Ga", 0.6706, 0.3338, 0.575], ["Ga", 0.8375, 0.6703, 0.5766], ["Ga", 0.8355, 0.1681, 0.5732], ["N", 0.1707, 0.6669, 0.5604], ["N", 0.3364, 0.0013, 0.5652], ["N", 0.1634, 0.165, 0.5621], ["N", 0.3358, 0.4953, 0.5625], ["N", 0.5019, 0.8337, 0.5624], ["N", 0.4983, 0.3271, 0.5631], ["N", 0.6671, 0.6656, 0.5635], ["N", 0.8337, 0.0002, 0.5615], ["N", 0.6667, 0.1649, 0.5618], ["N", 0.8328, 0.5046, 0.5615], ["N", 0.0057, 0.8355, 0.5626], ["N", 0.999, 0.3334, 0.5605], ["Ga", 0.1675, 0.6671, 0.5215], ["Ga", 0.3343, 0.0, 0.5235], ["Ga", 0.1663, 0.1666, 0.522], ["Ga", 0.3339, 0.4994, 0.5225], ["Ga", 0.5005, 0.834, 0.5226], ["Ga", 0.4998, 0.3325, 0.5227], ["Ga", 0.6668, 0.6665, 0.523], ["Ga", 0.8331, 0.9999, 0.5218], ["Ga", 0.6659, 0.166, 0.5223], ["Ga", 0.833, 0.5011, 0.522], ["Ga", 0.001, 0.833, 0.5225], ["Ga", 1.0, 0.3333, 0.5213], ["N", 0.0, 0.5, 0.509], ["N", 0.1667, 0.8333, 0.509], ["N", 0.0, 0.0, 0.509], ["N", 0.1667, 0.3333, 0.509], ["N", 0.3333, 0.6667, 0.509], ["N", 0.3333, 0.1667, 0.509], ["N", 0.5, 0.5, 0.509], ["N", 0.6667, 0.8333, 0.509], ["N", 0.5, 0.0, 0.509], ["N", 0.6667, 0.3333, 0.509], ["N", 0.8333, 0.6667, 0.509], ["N", 0.8333, 0.1667, 0.509], ["Ga", 0.0, 0.5, 0.4689], ["Ga", 0.1667, 0.8333, 0.4689], ["Ga", 0.0, 0.0, 0.4689], ["Ga", 0.1667, 0.3333, 0.4689], ["Ga", 0.3333, 0.6667, 0.4689], ["Ga", 0.3333, 0.1667, 0.4689], ["Ga", 0.5, 0.5, 0.4689], ["Ga", 0.6667, 0.8333, 0.4689], ["Ga", 0.5, 0.0, 0.4689], ["Ga", 0.6667, 0.3333, 0.4689], ["Ga", 0.8333, 0.6667, 0.4689], ["Ga", 0.8333, 0.1667, 0.4689], ["N", 0.1667, 0.6667, 0.4558], ["N", 0.3333, 1.0, 0.4558], ["N", 0.1667, 0.1667, 0.4558], ["N", 0.3333, 0.5, 0.4558], ["N", 0.5, 0.8333, 0.4558], ["N", 0.5, 0.3333, 0.4558], ["N", 0.6667, 0.6667, 0.4558], ["N", 0.8333, 1.0, 0.4558], ["N", 0.6667, 0.1667, 0.4558], ["N", 0.8333, 0.5, 0.4558], ["N", 0.0, 0.8333, 0.4558], ["N", 1.0, 0.3333, 0.4558], ["Ga", 0.1667, 0.6667, 0.4156], ["Ga", 0.3333, 1.0, 0.4156], ["Ga", 0.1667, 0.1667, 0.4156], ["Ga", 0.3333, 0.5, 0.4156], ["Ga", 0.5, 0.8333, 0.4156], ["Ga", 0.5, 0.3333, 0.4156], ["Ga", 0.6667, 0.6667, 0.4156], ["Ga", 0.8333, 1.0, 0.4156], ["Ga", 0.6667, 0.1667, 0.4156], ["Ga", 0.8333, 0.5, 0.4156], ["Ga", 0.0, 0.8333, 0.4156], ["Ga", 1.0, 0.3333, 0.4156], ["N", 0.0, 0.5, 0.4025], ["N", 0.1667, 0.8333, 0.4025], ["N", 0.0, 0.0, 0.4025], ["N", 0.1667, 0.3333, 0.4025], ["N", 0.3333, 0.6667, 0.4025], ["N", 0.3333, 0.1667, 0.4025], ["N", 0.5, 0.5, 0.4025], ["N", 0.6667, 0.8333, 0.4025], ["N", 0.5, 0.0, 0.4025], ["N", 0.6667, 0.3333, 0.4025], ["N", 0.8333, 0.6667, 0.4025], ["N", 0.8333, 0.1667, 0.4025], ["Ga", 0.0, 0.5, 0.3624], ["Ga", 0.1667, 0.8333, 0.3624], ["Ga", 0.0, 0.0, 0.3624], ["Ga", 0.1667, 0.3333, 0.3624], ["Ga", 0.3333, 0.6667, 0.3624], ["Ga", 0.3333, 0.1667, 0.3624], ["Ga", 0.5, 0.5, 0.3624], ["Ga", 0.6667, 0.8333, 0.3624], ["Ga", 0.5, 0.0, 0.3624], ["Ga", 0.6667, 0.3333, 0.3624], ["Ga", 0.8333, 0.6667, 0.3624], ["Ga", 0.8333, 0.1667, 0.3624], ["N", 0.1667, 0.6667, 0.3492], ["N", 0.3333, 1.0, 0.3492], ["N", 0.1667, 0.1667, 0.3492], ["N", 0.3333, 0.5, 0.3492], ["N", 0.5, 0.8333, 0.3492], ["N", 0.5, 0.3333, 0.3492], ["N", 0.6667, 0.6667, 0.3492], ["N", 0.8333, 1.0, 0.3492], ["N", 0.6667, 0.1667, 0.3492], ["N", 0.8333, 0.5, 0.3492], ["N", 0.0, 0.8333, 0.3492], ["N", 1.0, 0.3333, 0.3492], ["H", 0.3333, 1.0, 0.3283], ["H", 0.1667, 0.1667, 0.3283], ["H", 0.3333, 0.5, 0.3283], ["H", 0.5, 0.8333, 0.3283], ["H", 0.6667, 0.6667, 0.3283], ["H", 0.6667, 0.1667, 0.3283], ["H", 0.8333, 0.5, 0.3283], ["H", 0.0, 0.8333, 0.3283], ["H", 1.0, 0.3333, 0.3283], ["Ga", 0.9982, 0.5031, 0.0032], ["Ga", 0.1656, 0.8483, 0.997], ["Ga", 0.9995, 0.0024, 0.0022], ["Ga", 0.1632, 0.3338, 0.9985], ["Ga", 0.353, 0.6796, 0.9984], ["Ga", 0.3346, 0.1581, 0.9991], ["Ga", 0.507, 0.5008, 0.996], ["Ga", 0.6572, 0.8259, 0.0006], ["Ga", 0.4956, 0.9928, 0.0037], ["Ga", 0.6409, 0.3164, 0.9987], ["Ga", 0.8384, 0.6673, 0.9987], ["Ga", 0.8262, 0.1665, 0.0025], ["N", 0.1722, 0.674, 0.0083], ["N", 0.332, 0.9971, 0.0158], ["N", 0.1696, 0.1709, 0.0126], ["N", 0.3358, 0.5025, 0.0096], ["N", 0.5026, 0.8334, 0.0168], ["N", 0.4915, 0.3347, 0.014], ["N", 0.6714, 0.6661, 0.012], ["N", 0.8274, 0.9962, 0.013], ["N", 0.6609, 0.1649, 0.0141], ["N", 0.8227, 0.4894, 0.0113], ["N", 0.0003, 0.8369, 0.014], ["N", 0.9984, 0.3363, 0.0138], ["Ga", 0.1696, 0.6702, 0.0522], ["Ga", 0.3327, 0.0003, 0.0542], ["Ga", 0.1688, 0.168, 0.0527], ["Ga", 0.3346, 0.5, 0.0516], ["Ga", 0.5005, 0.8335, 0.0552], ["Ga", 0.4984, 0.3335, 0.0531], ["Ga", 0.6672, 0.666, 0.0524], ["Ga", 0.8319, 0.9983, 0.0533], ["Ga", 0.6656, 0.1671, 0.0538], ["Ga", 0.8299, 0.4979, 0.0527], ["Ga", 0.0006, 0.8339, 0.0533], ["Ga", 0.0005, 0.3333, 0.0537], ["N", 0.0, 0.5, 0.0664], ["N", 0.1667, 0.8333, 0.0664], ["N", 0.0, 0.0, 0.0664], ["N", 0.1667, 0.3333, 0.0664], ["N", 0.3333, 0.6667, 0.0664], ["N", 0.3333, 0.1667, 0.0664], ["N", 0.5, 0.5, 0.0664], ["N", 0.6667, 0.8333, 0.0664], ["N", 0.5, 0.0, 0.0664], ["N", 0.6667, 0.3333, 0.0664], ["N", 0.8333, 0.6667, 0.0664], ["N", 0.8333, 0.1667, 0.0664], ["Ga", 0.0, 0.5, 0.1065], ["Ga", 0.1667, 0.8333, 0.1065], ["Ga", 0.0, 0.0, 0.1065], ["Ga", 0.1667, 0.3333, 0.1065], ["Ga", 0.3333, 0.6667, 0.1065], ["Ga", 0.3333, 0.1667, 0.1065], ["Ga", 0.5, 0.5, 0.1065], ["Ga", 0.6667, 0.8333, 0.1065], ["Ga", 0.5, 0.0, 0.1065], ["Ga", 0.6667, 0.3333, 0.1065], ["Ga", 0.8333, 0.6667, 0.1065], ["Ga", 0.8333, 0.1667, 0.1065], ["N", 0.1667, 0.6667, 0.1197], ["N", 0.3333, 1.0, 0.1197], ["N", 0.1667, 0.1667, 0.1197], ["N", 0.3333, 0.5, 0.1197], ["N", 0.5, 0.8333, 0.1197], ["N", 0.5, 0.3333, 0.1197], ["N", 0.6667, 0.6667, 0.1197], ["N", 0.8333, 1.0, 0.1197], ["N", 0.6667, 0.1667, 0.1197], ["N", 0.8333, 0.5, 0.1197], ["N", 0.0, 0.8333, 0.1197], ["N", 1.0, 0.3333, 0.1197], ["Ga", 0.1667, 0.6667, 0.1598], ["Ga", 0.3333, 1.0, 0.1598], ["Ga", 0.1667, 0.1667, 0.1598], ["Ga", 0.3333, 0.5, 0.1598], ["Ga", 0.5, 0.8333, 0.1598], ["Ga", 0.5, 0.3333, 0.1598], ["Ga", 0.6667, 0.6667, 0.1598], ["Ga", 0.8333, 1.0, 0.1598], ["Ga", 0.6667, 0.1667, 0.1598], ["Ga", 0.8333, 0.5, 0.1598], ["Ga", 0.0, 0.8333, 0.1598], ["Ga", 1.0, 0.3333, 0.1598], ["N", 0.0, 0.5, 0.1729], ["N", 0.1667, 0.8333, 0.1729], ["N", 0.0, 0.0, 0.1729], ["N", 0.1667, 0.3333, 0.1729], ["N", 0.3333, 0.6667, 0.1729], ["N", 0.3333, 0.1667, 0.1729], ["N", 0.5, 0.5, 0.1729], ["N", 0.6667, 0.8333, 0.1729], ["N", 0.5, 0.0, 0.1729], ["N", 0.6667, 0.3333, 0.1729], ["N", 0.8333, 0.6667, 0.1729], ["N", 0.8333, 0.1667, 0.1729], ["Ga", 0.0, 0.5, 0.2131], ["Ga", 0.1667, 0.8333, 0.2131], ["Ga", 0.0, 0.0, 0.2131], ["Ga", 0.1667, 0.3333, 0.2131], ["Ga", 0.3333, 0.6667, 0.2131], ["Ga", 0.3333, 0.1667, 0.2131], ["Ga", 0.5, 0.5, 0.2131], ["Ga", 0.6667, 0.8333, 0.2131], ["Ga", 0.5, 0.0, 0.2131], ["Ga", 0.6667, 0.3333, 0.2131], ["Ga", 0.8333, 0.6667, 0.2131], ["Ga", 0.8333, 0.1667, 0.2131], ["N", 0.1667, 0.6667, 0.2262], ["N", 0.3333, 1.0, 0.2262], ["N", 0.1667, 0.1667, 0.2262], ["N", 0.3333, 0.5, 0.2262], ["N", 0.5, 0.8333, 0.2262], ["N", 0.5, 0.3333, 0.2262], ["N", 0.6667, 0.6667, 0.2262], ["N", 0.8333, 1.0, 0.2262], ["N", 0.6667, 0.1667, 0.2262], ["N", 0.8333, 0.5, 0.2262], ["N", 0.0, 0.8333, 0.2262], ["N", 1.0, 0.3333, 0.2262], ["H", 0.3333, 1.0, 0.2471], ["H", 0.1667, 0.1667, 0.2471], ["H", 0.3333, 0.5, 0.2471], ["H", 0.5, 0.8333, 0.2471], ["H", 0.6667, 0.6667, 0.2471], ["H", 0.6667, 0.1667, 0.2471], ["H", 0.8333, 0.5, 0.2471], ["H", 0.0, 0.8333, 0.2471], ["H", 1.0, 0.3333, 0.2471], ["O", 0.0968, 0.6499, 0.8179], ["N", 0.301, 0.7024, 0.9033], ["O", 0.925, 0.7301, 0.8537], ["N", 0.4978, 0.5999, 0.9169], ["N", 0.7414, 0.0189, 0.6636], ["O", 0.3606, 0.3783, 0.6614], ["O", 0.4975, 0.3445, 0.9055], ["Ge", 0.9342, 0.8415, 0.6362], ["Ge", 0.3377, 0.9943, 0.8507], ["N", 0.7511, 0.3357, 0.7409], ["Ge", 0.4022, 0.0359, 0.9526], ["O", 0.1118, 0.3189, 0.9621], ["Ge", 0.9605, 0.1673, 0.9511], ["O", 0.7687, 0.7499, 0.8094], ["O", 0.7948, 0.6226, 0.7189], ["N", 0.0076, 0.4984, 0.6106], ["Ge", 0.6088, 0.63, 0.7668], ["O", 0.9108, 0.0124, 0.7124], ["O", 0.7191, 0.5576, 0.7696], ["Ge", 0.7733, 0.6417, 0.8352], ["Ge", 0.7077, 0.1915, 0.7647], ["Ge", 0.2412, 0.2577, 0.6853], ["Ge", 0.8922, 0.723, 0.6912], ["Ge", 0.4275, 0.9606, 0.7913], ["O", 0.9871, 0.0039, 0.6142], ["O", 0.8712, 0.2288, 0.704], ["O", 0.1914, 0.847, 0.8643], ["Ge", 0.5995, 0.9497, 0.6893], ["O", 0.3389, 0.1382, 0.8658], ["O", 0.4724, 0.5298, 0.7433], ["O", 0.7053, 0.3413, 0.6117], ["O", 0.3073, 0.9039, 0.6761], ["N", 0.3044, 0.1362, 0.6926], ["O", 0.8624, 0.7071, 0.6136], ["Ge", 0.9211, 0.8961, 0.7949], ["Ge", 0.1105, 0.2379, 0.8993], ["Ge", 0.9155, 0.6732, 0.9312], ["Ge", 0.7892, 0.9577, 0.742], ["Ge", 0.2914, 0.4201, 0.745], ["O", 0.52, 0.2989, 0.7951], ["O", 0.0738, 0.1836, 0.8648], ["O", 0.8119, 0.1544, 0.9653], ["O", 0.522, 0.077, 0.7651], ["N", 0.0107, 0.6173, 0.758], ["N", 0.9421, 0.1172, 0.9156], ["Ge", 0.1128, 0.17, 0.6295], ["Ge", 0.9017, 0.1094, 0.6846], ["N", 0.0002, 0.8629, 0.9191], ["Ge", 0.995, 0.52, 0.6737], ["N", 0.3936, 0.0301, 0.9158], ["N", 0.2144, 0.1654, 0.9172], ["O", 0.9186, 0.6218, 0.6667], ["O", 0.1831, 0.4869, 0.7543], ["Ge", 0.8753, 0.9224, 0.9096], ["Ge", 0.6654, 0.3246, 0.8152], ["Ge", 0.4344, 0.3305, 0.6344], ["O", 0.6089, 0.208, 0.8424], ["O", 0.9265, 0.9494, 0.7617], ["N", 0.2273, 0.9935, 0.9667], ["O", 0.0577, 0.8419, 0.7051], ["O", 0.7525, 0.8428, 0.9364], ["N", 0.7609, 0.5759, 0.9132], ["O", 0.7912, 0.105, 0.8501], ["O", 0.2818, 0.1918, 0.6158], ["Ge", 0.7294, 0.2624, 0.7061], ["O", 0.3789, 0.5943, 0.8584], ["Ge", 0.395, 0.3479, 0.7967], ["O", 0.5411, 0.0012, 0.6155], ["O", 0.4987, 0.1975, 0.9708], ["O", 0.5608, 0.956, 0.8111], ["Ge", 0.1209, 0.5809, 0.7353], ["O", 0.8309, 0.1761, 0.6131], ["Ge", 0.4883, 0.1872, 0.6818], ["O", 0.0026, 0.0347, 0.9641], ["Ge", 0.4589, 0.5305, 0.8376], ["Ge", 0.1043, 0.7341, 0.7867], ["Ge", 0.6904, 0.0042, 0.6279], ["O", 0.3414, 0.0144, 0.8152], ["O", 0.7799, 0.4957, 0.8239], ["O", 0.5255, 0.7329, 0.9703], ["O", 0.031, 0.599, 0.9288], ["O", 0.7658, 0.2746, 0.7964], ["O", 0.7023, 0.8681, 0.6127], ["Ge", 0.5904, 0.4989, 0.9258], ["Ge", 0.1207, 0.0095, 0.9399], ["O", 0.3213, 0.6445, 0.6112], ["Ge", 0.1722, 0.6397, 0.6237], ["O", 0.491, 0.2182, 0.6462], ["O", 0.4932, 0.5462, 0.7987], ["O", 0.6619, 0.8018, 0.764], ["O", 0.1057, 0.9414, 0.65], ["Ge", 0.9147, 0.0502, 0.852], ["O", 0.963, 0.0261, 0.8196], ["N", 0.1738, 0.428, 0.902], ["O", 0.12, 0.3063, 0.6115], ["O", 0.6399, 0.9, 0.7198], ["O", 0.9904, 0.5022, 0.7094], ["O", 0.8316, 0.904, 0.8746], ["O", 0.2834, 0.8125, 0.7768], ["O", 0.2684, 0.7057, 0.7177], ["O", 0.0539, 0.8532, 0.7968], ["Ge", 0.8224, 0.5268, 0.7455], ["O", 0.9396, 0.6916, 0.9675], ["O", 0.6412, 0.3492, 0.6915], ["O", 0.7964, 0.1019, 0.7597], ["N", 0.0737, 0.1782, 0.6662], ["O", 0.4699, 0.7929, 0.6745], ["O", 0.6172, 0.5806, 0.8532], ["O", 0.028, 0.5508, 0.8711], ["Ge", 0.6201, 0.0523, 0.8423], ["O", 0.4409, 0.9193, 0.9686], ["Ge", 0.1144, 0.5659, 0.9021], ["Ge", 0.299, 0.744, 0.6825], ["Ge", 0.3544, 0.5722, 0.8953], ["Ge", 0.3677, 0.1722, 0.901], ["O", 0.565, 0.9018, 0.9169], ["Ge", 0.5706, 0.7666, 0.9347], ["Ge", 0.0598, 0.6913, 0.8501], ["O", 0.835, 0.8049, 0.6672], ["O", 0.224, 0.3444, 0.7134], ["O", 0.2731, 0.2967, 0.7709], ["O", 0.8769, 0.3554, 0.6597], ["O", 0.5704, 0.4802, 0.9625], ["N", 0.5693, 0.0946, 0.6973], ["O", 0.1763, 0.7947, 0.6133], ["Ge", 0.1853, 0.9557, 0.682], ["Ge", 0.8561, 0.351, 0.6238], ["N", 0.1709, 0.6072, 0.6609], ["Ge", 0.4212, 0.8914, 0.8991], ["O", 0.3446, 0.3518, 0.8308], ["N", 0.4695, 0.9543, 0.8643], ["O", 0.521, 0.4713, 0.6134]]}, "definitions": "The barrier for holes is the channel's valence edge less the insulator's, and that for electrons is the insulator's conduction edge less the channel's. By our own rule, the glass's valence edge passes over one filled level for every 20 anions, which in oxides usually puts it 0.2 to 0.7 eV under the highest, and with nitrogen can put it further. Its conduction edge passes over up to as many empty levels that are spread over fewer than ten atoms.", "run_times": ["r²SCAN and HSE06 on the channel's crystal (4 atoms): 11 s on 16 vCPUs (Intel Xeon).", "melt, quench and vibrations of the glass with PET-MAD, 6 runs (118 atoms): 2,355 to 3,164 s each on 4 vCPUs (AMD EPYC, Intel Xeon).", "r²SCAN relaxation of the glass in the DFT code, 6 runs (118 atoms): 177 to 550 s each on 16 vCPUs (AMD EPYC, Intel Xeon).", "levels of the glass in the DFT code, once with HSE06 and twice with dielectric-dependent PBE0, 6 runs (118 atoms): 454 to 1,623 s each on 16 vCPUs (AMD EPYC, Intel Xeon).", "melt and quench of the insulator on the channel with PET-MAD, 10 runs (300 atoms): 573 to 1,973 s each on 16 vCPUs (AMD EPYC, Intel Xeon).", "r²SCAN relaxation of the stack in the DFT code, 10 runs (390 atoms): 451 to 2,076 s each on 16 vCPUs (AMD EPYC, Intel Xeon)."]}